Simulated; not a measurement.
{"formula": "C3Se2Cl4", "space_group": "P2_1/m", "property": "spin–orbit splittings at the band edges", "method": {"name": "r²SCAN with spin–orbit coupling", "program": "dft", "known_error": "In our tests on 11 semiconductors with no atom heavier than tellurium, r²SCAN's split-off energies were typically 5% under the measured ones (in Carrier and Wei, arXiv:cond-mat/0403409), while its gaps are usually too narrow, and its spin splittings have had only one test against measurement (Sakano et al., arXiv:1205.3005)."}, "notes": ["The bands, and so the gap, were made self-consistent with spin–orbit coupling, with no atom moved.", "The crystal has an inversion, which with time reversal keeps every level twofold, so no band's spins are split.", "Coordinates of k are in the reciprocal axes of the conventional cell."], "caution": "The crystal's structure or ground state is in some doubt; see the notes after the results.", "values": {"r²SCAN_gap_without_the_coupling_eV": 1.88, "r²SCAN_gap_with_the_coupling_eV": 1.87, "valence_top_at": "near k = (0.19, 0.42, 0.33)", "conduction_bottom_at": "zone-boundary point k = (0.5, 0, −0.5)", "valence_spin_splitting_meV": 0, "valence_spin_splitting_coefficient_α_eV_Å": 0, "conduction_spin_splitting_meV": 0, "conduction_spin_splitting_coefficient_α_eV_Å": 0}, "structure": {"cell": {"a": 5.323, "b": 8.58, "c": 8.321, "beta": 91.19}, "sites": [["C", "2e", 0.1192, 0.25, 0.3253], ["C", "4f", 0.0213, 0.1103, 0.2661], ["Se", "4f", 0.248, 0.6136, 0.879], ["Cl", "2e", 0.3349, 0.25, 0.9028], ["Cl", "2e", 0.3554, 0.25, 0.4687], ["Cl", "4f", 0.1521, 0.5616, 0.318]], "relaxed_in": "r²SCAN+rVV10", "starting_structure": "a calculated one from the Materials Cloud three-dimensional crystals database, as copied in the data set Massive Atomic Diversity"}, "ground_state": {"method": "r²SCAN+rVV10", "program": "dft", "energy_above_hull_meV_per_atom": 258, "magnetic_order": "none"}, "notes_on_the_results": {"notes": ["Without the coupling, neither edge is a threefold level that lies clear of the other bands, so no split-off energy is given.", "The remaining notes are on the crystal's structure and ground state.", "In our tests on crystals of molecules, so narrow a gap in r²SCAN+rVV10 was typically 25 to 40% narrower than HSE06's, which may itself be too narrow."]}, "run_times": {"this_property": ["r²SCAN single point (18 atoms, 24 k-points): 13 s on 4 vCPUs (Intel Xeon).", "r²SCAN single point (18 atoms, 112 k-points): 12 s on 16 vCPUs (Intel Xeon).", "r²SCAN single point with band energies, 3 runs (18 atoms, 24 k-points): from 13 s (bands at 55 k-points) to 16 s (bands at 56 k-points) on 16 vCPUs (Intel Xeon), summing to 43 s.", "r²SCAN+SOC single point with band energies (18 atoms, 24 k-points, with a search for the band edges over many further k-points): 27 s on 16 vCPUs (Intel Xeon).", "Together these used 23 vCPU-minutes."]}}